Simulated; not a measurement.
{"formula": "PdSe", "space_group": "P4_2/mbc", "property": "relaxed structure and ground state", "method": {"name": "optB86b-vdW", "program": "VASP 6.6.1", "in_general": "The crystal is relaxed with density functional theory in VASP, a plane-wave PAW code, using optB86b-vdW, a nonlocal van der Waals functional, with spin. DFT starts from a learned potential's guess (PET-MAD or PET-OMat) where that lies near the starting structure, and from the starting structure too where the guess goes far. A few collinear magnetic orders are tried wherever a moment survives, and the relaxation keeps the starting symmetry unless such an order lowers it. All this is at 0 K, for perfectly ordered crystals, without zero-point energy, spin–orbit coupling or a Hubbard U. VASP gives the energies, forces and stresses, and our own optimiser moves the atoms and the cell, with the stress corrected for the finite cutoff."}, "values": {"volume_Å3_per_atom": 20.12, "density_g_per_cm3": 7.65, "formation_energy_eV_per_atom": -0.296, "band_gap_eV": 0.14, "least_direct_gap_eV": 0.29, "magnetic_order": "none"}, "structure": {"cell": {"a": 11.7, "c": 7.055}, "sites": [["Pd", "8g", 0.1128, 0.6128, 0.25], ["Pd", "8h", 0.0462, 0.1289, 0], ["Pd", "8h", 0.2318, 0.356, 0], ["Se", "8g", 0.4031, 0.9031, 0.25], ["Se", "16i", 0.1091, 0.8225, 0.2247]], "relaxed_in": "optB86b-vdW", "starting_structure": "a measured one from the Crystallography Open Database", "before_relaxation": {"space_group": "P4_2/mbc", "cell": {"a": 11.565, "c": 6.998}, "sites": [["Pd", "8g", 0.1126, 0.6126, 0.25], ["Pd", "8h", 0.0451, 0.1307, 0], ["Pd", "8h", 0.2318, 0.3578, 0], ["Se", "8g", 0.4033, 0.9033, 0.25], ["Se", "16i", 0.1101, 0.823, 0.2248]]}}, "measured": ["Measured at 153 K: a = 11.565 Å and c = 6.998 Å (Zeitschrift für Kristallographie - New Crystal Structures 216, 485, 2001; COD 8101145). The relaxed volume is 3.2% larger. In the measured cell, the relaxed fractional coordinates put every atom within 0.03 Å of its measured place."], "notes_on_the_results": {"notes": ["Relaxed PdSe: space group P4_2/mbc, 48 atoms in the primitive cell, 20.12 Å³ per atom, 7.65 g/cm³", "Neighbours: Pd1 has 4 Se at 2.46 Å [PdSe₄ square, angles 81 to 93°]. Pd2 has 4 Se (2 at 2.48 and 2 at 2.49 Å) and 1 Pd at 3.20 Å [PdSe₄ square, angles 80 to 103°]. Pd3 has 4 Se (2 at 2.43 and 2 at 2.48 Å) [PdSe₄ square, angles 80 to 93°]. Se1 has 4 Pd (2 at 2.43 and 2 at 2.46 Å). Se2 has 4 Pd (1 at 2.46, 2 at 2.48 and 1 at 2.49 Å).", "Formation energy: −0.296 eV per atom, from fcc Pd (space group Fm-3m, ferromagnetic in optB86b-vdW, unlike the real metal) and trigonal Se (space group P3_121).", "Magnetism: no moments survive from a start with parallel spins.", "Band gap (optB86b-vdW): 0.14 eV, indirect, from Γ to a point near k = (0.42, 0, 0.5). The least direct gap is 0.29 eV, at a point near k = (0, 0, 0.4). Here k is in the reciprocal axes of the conventional cell."]}, "run_times": {"this_calculation": ["The learned potential PET-MAD, first guess at the structure, which DFT may not use (48 atoms): 14 s on 4 vCPUs (AMD EPYC).", "VASP, optB86b-vdW single point, 3 runs (48 atoms): from 8.1 min (24 k-points) to 10 min (32 k-points) on 32 vCPUs (AMD EPYC), summing to 27 min.", "The learned potential PET-OMat, finite-difference Hessian to precondition DFT's relaxation (48 atoms): 11 s on 4 vCPUs (Intel Xeon).", "VASP, optB86b-vdW relaxation (48 atoms, 12 k-points, 3 steps): 18 min on 32 vCPUs (AMD EPYC).", "VASP, optB86b-vdW single point with band energies (48 atoms, 24 k-points, bands at 54 k-points): 53 min on 32 vCPUs (Intel Xeon).", "Together these used 52 vCPU-hours."]}}